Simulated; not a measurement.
{"formula": "KPO3", "space_group": "P2_1/c", "property": "point defect", "of": {"defect": "Cl on O's site", "site": ["O", "4e", 0.2727, 0.5484, 0.0278]}, "method": {"name": "HSE06 supercell at one k-point, with the atoms held where r²SCAN left them after a search in PBEsol, and corrected for its size", "program": "VASP 6.6.1, with our DFT code for the band gap and the permittivities, and pydefect 0.10.1 for the correction"}, "notes": ["Only the nearest neighbours are listed, so longer bonds may be left out.", "The remaining notes are on the crystal's structure and ground state.", "The gap in r²SCAN is typically 20 to 30% too narrow, by our tests."], "caution": "Some of these results are doubtful; see the notes after them.", "values": {"host_band_gap_eV": 7.04, "stable_charges": [1, -1], "transition_levels": [{"charges": "+1/-1", "above_valence_band_eV": 4.03, "below_conduction_band_eV": 3.0}]}, "structure": {"cell": {"a": 7.371, "b": 11.976, "c": 11.913, "beta": 114.96}, "sites": [["K", "4e", 0.0746, 0.1425, 0.4198], ["K", "4e", 0.2282, 0.082, 0.8784], ["K", "4e", 0.3056, 0.744, 0.9002], ["P", "4e", 0.2495, 0.171, 0.1769], ["P", "4e", 0.2825, 0.5715, 0.6541], ["P", "4e", 0.3914, 0.5549, 0.1638], ["O", "4e", 0.1037, 0.2379, 0.2045], ["O", "4e", 0.1526, 0.6617, 0.6644], ["O", "4e", 0.1614, 0.045, 0.1437], ["O", "4e", 0.2727, 0.5484, 0.0278], ["O", "4e", 0.2846, 0.5737, 0.2439], ["O", "4e", 0.3175, 0.2096, 0.0824], ["O", "4e", 0.36, 0.5768, 0.5576], ["O", "4e", 0.439, 0.1505, 0.3094], ["O", "4e", 0.4678, 0.5553, 0.79]], "relaxed_in": "r²SCAN", "starting_structure": "a measured one from the Crystallography Open Database"}, "ground_state": {"method": "r²SCAN", "program": "our DFT code", "energy_above_hull_meV_per_atom": 0, "magnetic_order": "none"}, "notes_on_the_results": {"notes": ["Charges from +1 to −1 were calculated, in a supercell of 120 atoms whose images lie 11.9 Å apart. There, at one mean-value k-point, away from Γ, VASP relaxed 13 defect structures with PBEsol, and then, with r²SCAN, the best at each charge that the defect held. A relaxation stops, often at its first step in the second functional, once it is predicted to gain under 4 meV more in the first or 8 meV in the second, and that gain is counted. One that runs out of steps may have up to 50 meV left. The size correction (after Kumagai and Oba) uses a static permittivity of 4.8 to 5.5 by axis. Of three sites it is on the one that is lowest at a charge of +1, by 0.26 and 1.11 eV in PBEsol. Its other charges were started only there, and on another site its levels may differ. Of the nine sites that O has, only three were calculated.", "VASP then ran HSE06 on three of the defect's structures and on the perfect cell, with the atoms held. Those are the states that were stable in r²SCAN or might become so, and the hybrid hasn't tested any other charge. The valence-band top is the perfect cell's highest level, moved by r²SCAN's step from its k-point to the true top, and the gap of 7.0 eV is HSE06's by our DFT code.", "As the Fermi level rises through the gap, the defect's charge goes from +1 to −1. (+1/−1) lies 4.03 eV above the valence-band top and 3.00 eV below the conduction-band bottom. It takes more than one electron at once (negative U), and there the charge 0 lies 0.30 eV higher.", "Counting from the valence-band top, the study from r²SCAN's energies, in the same gap, has (+1/−1) at 3.95 eV.", "At a charge of +1, it has 1 P at 2.00 Å, where O had 1 P at 1.48 Å, and lies 0.5 Å off the site. At a charge of −1, it has 4 K at 2.83 to 2.95 Å, 3 O at 2.99 to 3.44 Å and 1 P at 3.14 Å, where O had 1 P at 1.48 Å and 3 K at 2.73 to 3.09 Å, and lies 1.8 Å off the site.", "HSE06 often makes so wide a gap too narrow, by a few tenths of an eV or, in the widest, by over 2 eV, so levels may lie further from one edge or both than is given, and one just inside the true gap may be missed.", "Another form of this crystal is 5 meV per atom lower, so this one may be unstable to a distortion that this supercell can't hold."], "on_the_method": {"known_error": "Twenty donors' levels were 0.13 eV from measured ones on average, but the eight deeper than 0.1 eV were 0.3 off and the worst 1.2."}}, "run_times": {"this_property": ["Our DFT code, r²SCAN single point (60 atoms, 12 k-points): 10 s on 16 vCPUs (Intel Xeon).", "Our DFT code, HSE06 single point with band energies (60 atoms, 6 k-points, bands at 1 k-point): 5.4 min on 32 vCPUs (AMD EPYC).", "Our DFT code, r²SCAN single point with band energies (60 atoms, 24 k-points, bands at 4 k-points): 31 s on 16 vCPUs (Intel Xeon).", "Our DFT code, r²SCAN DFPT Γ-point phonons, permittivity and Born charges with their ground state (60 atoms, 12 k-points, further k-points of its own for the field's response): 4.8 min on 16 vCPUs (Intel Xeon).", "pydefect, finite-size charge corrections, 14 runs: 2 to 4 s each on 4 vCPUs, summing to 36 s.", "Its runs, timed or not, include those on the perfect crystal, and the semilocal search for the defect's structures."]}}